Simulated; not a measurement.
{"formula": "RbNaTl4", "space_group": "P6/mmm", "property": "orbital make-up of the electronic states", "method": {"name": "r²SCAN, with Löwdin's projections of the states", "program": "our DFT code", "known_error": "In our tests on 61 crystals, our DFT code and VASP agreed within 0.05 eV on a centre and 1 point on a share nine times in ten, but another choice of orbitals often changes a share by 10 to 60% of itself, and typically moves a centre by 0.1 eV, or by 0.3 for an early metal's d and 0.7 for a metal's p."}, "notes": ["Our DFT code projects the states on free atoms' orbitals, made orthogonal by Löwdin's method, and our own script averages over energy, so counts and shares are approximate.", "A shell's centre is the mean energy of the middle 80% of its filled states, over all its element's atoms, and its marks are the means around their 10% and 90% points. Its count includes its share of the bonds, so a formally empty shell has one too.", "Energies are from the Fermi level, and states are counted down to −17 eV. A shell may have gaps between its marks, so its centre is a mean and needn't be a level. Weight in a distant band can pull a mark far out, and the centre too.", "Densities of states are of both spins, and are converged to about 5%, except beside narrow peaks and in dips. Those at the Fermi level are averaged over about 0.1 eV, so beside a steep edge they take in its tail.", "The empty d shell of Rb isn't projected on, though those of Ca, Sr and Ba are. So the other atoms' figures take in part of that weight, and can read up to about a fifth higher than they would beside one of those three.", "The rest of the states lies in shells that aren't named, such as most elements' outer s, or in no orbital, as between the atoms. Most metals' empty p shells aren't projected on, so their neighbours' counts and shares take in part of that weight.", "These states are calculated without spin–orbit coupling, which would split Rb 4p and Tl 6p."], "structure": {"cell": {"a": 5.258, "c": 8.615}, "sites": [["Rb", "1a", 0, 0, 0], ["Na", "1b", 0, 0, 0.5], ["Tl", "4h", "1/3", "2/3", 0.3059]], "relaxed_in": "r²SCAN", "starting_structure": "a calculated one from the Alexandria database"}, "values": {"filled_shells": {"Rb 4p": {"electrons_per_atom": 6.0, "centre_eV": -12.79, "lower_mark_eV": -12.8, "upper_mark_eV": -12.6}, "Tl 6s": {"electrons_per_atom": 1.4, "centre_eV": -6.54, "lower_mark_eV": -8.9, "upper_mark_eV": -3.6}, "Tl 6p": {"electrons_per_atom": 1.9, "centre_eV": -2.45, "lower_mark_eV": -7.7, "upper_mark_eV": -0.4}}, "states_at_the_fermi_level_per_eV_per_atom": 0.47, "mean_states_per_eV_per_atom_in_ranges_from_the_fermi_level": {"−1.5 to 0 eV": 0.43, "−0.3 to 0 eV": 0.36, "0 to 0.3 eV": 0.57, "0 to 1.5 eV": 0.5}, "shares_at_the_fermi_level_percent": {"Tl 6p": 77, "Tl 6s": 13, "the rest": 10}, "states_at_the_fermi_level_per_eV_per_atom_of_its_element": {"Tl 6s": 0.092, "Tl 6p": 0.55}}, "ground_state": {"method": "r²SCAN", "program": "our DFT code", "energy_above_hull_meV_per_atom": 9, "magnetic_order": "none"}, "notes_on_the_results": {"notes": ["Within 1.5 eV of the Fermi level the density of states, per eV and atom and averaged over about 0.1 eV, is highest (0.61) at +1.45 eV. Within 1.5 eV of the Fermi level it is lowest (0.29) at −0.30 eV.", "The remaining notes are on the crystal's structure and ground state.", "Spin–orbit coupling takes the ground state's density of states at the Fermi level from 0.47 to 0.37 per eV per atom."]}, "run_times": {"this_property": ["Our DFT code, r²SCAN single point with density of states (6 atoms, 256 k-points, 1,800-point k-mesh for the density of states): 27 s on 4 vCPUs (Intel Xeon)."]}}